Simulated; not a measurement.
{"formula": "Y2RuZn", "space_group": "P4/mmm", "property": "Mössbauer parameters", "of": {"nucleus": "99Ru"}, "method": {"name": "r²SCAN", "program": "dft", "known_error": "In our tests its isomer shifts missed 11 measured ones by 0.06 mm/s on average, of a range of 1.9."}, "notes": ["The parameters are for atoms at rest. Velocities are for the γ ray of 89.4 keV. The coupling is eQVzz, for the excited level's tabulated quadrupole moment Q of +231 mb (Stone, IAEA, INDC(NDS)-0833, 2021).", "The isomer shift is against Ru metal, from the density at the nucleus by a straight line that is fitted to the measured shifts of 11 sites. Four of those are complex ions, which we calculated in salts of our own choice. We haven't compared this nucleus's calculated couplings with measured ones."], "caution": "The crystal's structure or ground state is in some doubt; see the notes after the results.", "values": {"sites": {"Ru": {"isomer_shift_mm_per_s": -0.1, "quadrupole_coupling_mm_per_s": 0.28, "Vzz_1e21_V_per_m2": 3.55, "asymmetry": 0, "Vzz_axis": "along c"}}}, "structure": {"cell": {"a": 3.468, "c": 7.038}, "sites": [["Y", "2g", 0, 0, 0.233], ["Ru", "1c", 0.5, 0.5, 0], ["Zn", "1d", 0.5, 0.5, 0.5]], "relaxed_in": "r²SCAN", "starting_structure": "a calculated one from the Open Quantum Materials Database"}, "ground_state": {"method": "r²SCAN", "program": "dft", "energy_above_hull_meV_per_atom": 0, "magnetic_order": "none"}, "notes_on_the_results": {"notes": ["By Löwdin's projections, Ru's d orbitals hold 7.55 electrons, and dxy + dx²−y² − (dxz + dyz)/2 − dz² is −0.06, with z along the axis of Vzz. These counts move charge from anions to cations, so they compare only between sites with like neighbours, and to about 0.03 electron. A positive imbalance makes Vzz more positive, but uneven p orbitals, which aren't counted, often outweigh it.", "The remaining notes are on the crystal's structure and ground state.", "Learned potentials relaxed some other structures of this formula and put them higher, and DFT didn't calculate them, so one may still be lower."]}, "run_times": {"this_property": ["r²SCAN single point with electric field gradients (4 atoms, 11,264 k-points): 16 s on 16 vCPUs (AMD EPYC).", "r²SCAN single point with electric field gradients (4 atoms, 4,624 k-points): 20 s on 4 vCPUs (AMD EPYC).", "r²SCAN single point (4 atoms, 2,560 k-points): 18 s on 4 vCPUs (AMD EPYC).", "Together these used 6.8 vCPU-minutes."]}}